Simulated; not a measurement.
{"molecule": "As(SH)", "what": "The cross section and rate for the ionisation of (sulfanyl)arsenic by electrons, with its polarisability, in the gas", "formula": "HAsS", "ligands": {"SH": "sulfanyl"}, "about": "Each species is calculated as one molecule in vacuum, in its lowest form found. Molecules are chosen to fill series, and some have never been made.", "series": ["The ions of M(SH), in the gas", "The ions of AsX, in the gas", "The ions of As(SH)ₙ, in the gas"], "method": {"structure": "The lowest form found of the neutral, a triplet, from starts that the learned potential OrbMol-v2 proposed. It was relaxed in ωB97X-D3(BJ), in PySCF.", "cross_section": "The binary-encounter-Bethe (BEB) model of Kim and Rudd (Phys. Rev. A 50, 3954), a formula with no fitted constant, on the binding and kinetic energies of Hartree–Fock orbitals from PySCF 2.15.1. Those are in def2-TZVP. The level with the largest share (93%) of the orbital that ωB97X-D3(BJ)'s ion lacks is moved to ωB97M-V's vertical ionisation energy, as is any that lies above that, and the others keep Hartree–Fock's energies, which are often too deep. The rates depend strongly on those levels, so they're rougher than the peak. It's the total over all the ions that a collision gives, but leaves out excitation followed by autoionisation. Orbitals of like energies are listed together. Atoms beyond Ne have that basis uncontracted, and SBKJC core potentials, after Huo and Kim (Chem. Phys. Lett. 319, 576). Ionisation from those cores is left out.", "on_G₀W₀'s_levels": "The same sum, on ωB97X-D3(BJ)'s orbitals in that basis, with their binding energies from PySCF's G₀W₀ (density-fitted, by analytic continuation), and with no level moved. Each estimates a band of the photoelectron spectrum, without spin–orbit coupling, though beyond about 20 eV a real band often breaks up into satellites. Levels that DFT puts deeper than 40 eV only keep DFT's energies, and are marked so. A level's make-up is Löwdin's, in the free atoms' orbitals. Each spin has levels of its own, which only roughly stand for the ion's multiplets.", "dipole_and_polarisability": "ωB97M-V without its VV10 term, in PySCF, with all electrons in x2c-TZVPPall and diffuse functions. The polarisability is the electronic part alone, from the dipole in small static fields."}, "checks_against_measurements": ["On 13 measured peak cross sections of main-group molecules (etchants, CO2 and halides of Si, Ga, Ge and Sn), BEB on Hartree–Fock's levels is off by a mean of 1.54 Å² (20.6%), and it misses the limits that were set beforehand (20% in values, 50% in their differences, and 85% of those with the right sign). Its mean signed error is -9.8%, and its largest is 3.71 Å². Its differences between related molecules are 38% off, and 10 of the 11 that are clearly not zero have the right sign. On those 13, BEB on G₀W₀'s levels is off by 22.7%, and misses the limits too. On 7 more (alcohols, oxides of nitrogen and C2H2), which are too few to judge, the two are off by 12.5% and 20.6%, or 16.1% and 19.5% with a rough value for SiMe4.", "The rates, and the cross sections away from the peak, aren't checked.", "On 240 measured photoelectron bands up to 20 eV, of 50 small closed-shell molecules with no metal (matched in order), G₀W₀ is off by a mean of 0.24 eV (1.6%) and at most 1.0 eV, which passes the limit of 3% that was set beforehand. On 58 measured first bands of closed shells, many with heavy atoms, G₀W₀ is off by a mean of 0.15 eV (1.3%) and at most 0.5 eV, which passes the limit of 3% that was set beforehand. Radicals' aren't checked.", "On 16 measured polarisabilities (of hydrides, halides, three metallocenes and OsO4), ωB97M-V is off by a mean of 0.31 Å³ (3.6%), which passes the limit of 6% that was set beforehand, as do its trends. It had no case like this one, so this counts as unchecked."], "vertical_ionisation_energy_eV": {"ωB97M-V": 8.24, "PBE0-D3(BJ)": 8.32, "r²SCAN-D4": 8.32, "B2GP-PLYP-D3(BJ)": 8.22, "CCSD(T)": 8.23}, "Hartree–Fock_orbitals_[binding_eV,kinetic_eV,electrons]": [[8.7, 17.0, 1, "moved to the ionisation energy"], [9.8, 14.8, 1], [10.5, 16.7, 1], [11.1, 16.7, 1], [11.9, 17.1, 1], [12.0, 14.9, 1], [14.5, 17.2, 1], [15.2, 17.5, 1], [18.0, 13.1, 1], [21.6, 12.3, 1], [26.6, 11.1, 1], [27.2, 10.4, 1]], "BEB_cross_section_Å²": {"10 eV": 0.282, "12 eV": 0.961, "15 eV": 2.38, "20 eV": 4.42, "30 eV": 6.78, "50 eV": 8.15, "70 eV": 8.07, "100 eV": 7.4, "200 eV": 5.4, "500 eV": 2.96, "1000 eV": 1.75}, "its_peak": {"eV": 56, "Å²": 8.2}, "BEB_rate_coefficient_for_Maxwellian_electrons_m³_per_s": {"kT = 2 eV": {"value": 5e-16, "with_the_methods'_highest_and_lowest_ionisation_energies": [4.8e-16, 5e-16]}, "kT = 3 eV": {"value": 3.2e-15, "with_the_methods'_highest_and_lowest_ionisation_energies": [3.2e-15, 3.2e-15]}, "kT = 5 eV": {"value": 1.7e-14, "with_the_methods'_highest_and_lowest_ionisation_energies": [1.7e-14, 1.7e-14]}, "kT = 10 eV": {"value": 7.3e-14, "with_the_methods'_highest_and_lowest_ionisation_energies": [7.2e-14, 7.3e-14]}}, "on_G₀W₀'s_levels": {"G₀W₀_levels_[binding_eV,kinetic_eV,electrons,make-up]": [[8.3, 16.8, 1, "67% As 4p, 32% S 3p"], [9.3, 14.8, 1, "91% As 4p"], [10.3, 16.5, 1, "86% S 3p"], [11.2, 16.3, 2, "60% S 3p, 32% As 4p"], [11.7, 17.4, 1, "55% S 3p, 32% As 4p"], [14.0, 17.6, 1, "54% S 3p, 20% H 1s"], [14.5, 17.6, 1, "53% S 3p, 22% H 1s"], [17.3, 12.7, 1, "65% As 4s, 22% S 3p"], [18.8, 12.5, 1, "68% As 4s"], [23.3, 10.9, 2, "64% S 3s"]], "BEB_cross_section_Å²": {"10 eV": 0.326, "12 eV": 1.12, "15 eV": 2.64, "20 eV": 4.8, "30 eV": 7.35, "50 eV": 8.75, "70 eV": 8.61, "100 eV": 7.87, "200 eV": 5.71, "500 eV": 3.12, "1000 eV": 1.84}, "its_peak": {"eV": 55, "Å²": 8.78}, "BEB_rate_coefficient_for_Maxwellian_electrons_m³_per_s": {"kT = 2 eV": 5.5e-16, "kT = 3 eV": 3.6e-15, "kT = 5 eV": 1.9e-14, "kT = 10 eV": 7.9e-14}, "agreement": "Its first level, at 8.35 eV, is 1% above ωB97M-V's vertical ionisation energy. Its peak is 7% above that on Hartree–Fock's levels, and its rate at kT = 3 eV is 10% above theirs."}, "in_ωB97M-V": {"dipole_moment_D": 0.87, "mean_polarisability_Å³": 8.14}, "atoms_in_ωB97X-D3(BJ)_Å": "As 0.000 0.000 0.000; S -0.489 1.389 1.627; H 0.283 2.396 1.191", "run_times": ["ωB97X-D3(BJ) relaxations of a neutral species, with its vibrations, and its single points in four functionals and with spin–orbit coupling, and its ions at that structure, its Hartree–Fock orbitals and its dipole in small fields, in PySCF (3 atoms): 192 s on 4 vCPUs (AMD EPYC).", "ωB97X-D3(BJ) single points of a neutral and its cation, with the neutral's Hartree–Fock orbitals and G0W0 levels, in PySCF (3 atoms): 23 s on 4 vCPUs (AMD EPYC)."]}